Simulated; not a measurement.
{"formula": "La3CuSiSe7", "space_group": "P6_3", "property": "Seebeck coefficient against doping and temperature", "of": {"carriers": "holes"}, "method": {"name": "Boltzmann equation at a constant relaxation time, on HSE06's bands with spin–orbit coupling, as our own script fitted them to its levels and r²SCAN's", "program": "The DFT code and BoltzTraP2 26.3.1", "known_error": "In our only tests with gaps over 1 eV in r²SCAN, on three oxides and TiCoSb, whose gaps reach 2.2 eV, it fell short of all 14 measured coefficients, typically by a third. Our checks add no k-points between the lines that a note describes, so a value can occasionally be off by several times what they show, above all where many bands cross near an edge, as in a supercell."}, "notes": ["Each mass is that of one parabolic band with as many holes and the same conductivity or Seebeck coefficient.", "The values without an axis are for grains of all orientations side by side.", "While one sign of carrier conducts, the coefficient depends on how the relaxation time changes with energy, and not on its length. The second set of values has scattering in proportion to the density of states, which in doped crystals missed measurements by more, nearly always falling short, and sometimes had the wrong sign.", "The highest power factor is sought among the dopings of 10¹⁷ to 10²¹ per cm³ that give the coefficient the carriers' own sign, and leave the Fermi level within 0.5 eV of the gap.", "Doping only moves the Fermi level in the static crystal's bands, which is crude at 10²¹ per cm³. Phonon drag and polarons are left out, and whether the crystal can be so doped or so heated isn't calculated.", "The remaining notes are on the crystal's structure and ground state.", "r²SCAN+rVV10 puts Cu's and Ag's filled d levels too high, so such a compound's gap is typically 0.6 to 1.1 eV too narrow, and can close."], "structure": {"cell": {"a": 10.713, "c": 6.099}, "sites": [["La", "6c", 0.1281, 0.3565, 0], ["Cu", "2a", 0, 0, 0.4748], ["Si", "2b", "1/3", "2/3", 0.5874], ["Se", "2b", "1/3", "2/3", 0.2191], ["Se", "6c", 0.0899, 0.2516, 0.4855], ["Se", "6c", 0.1079, 0.5837, 0.7292]], "relaxed_in": "r²SCAN+rVV10", "starting_structure": "a calculated one from the Materials Project"}, "values": {"net_doping_per_cm3": [1e+18, 1e+19, 1e+20, 1e+21], "seebeck_coefficient_microvolt_per_K": {"300 K": [495, 303, 146, 36], "600 K": [613, 416, 229, 69], "900 K": [668, 470, 276, 96]}, "seebeck_coefficient_with_scattering_by_density_of_states_microvolt_per_K": {"300 K": [411, 218, 69, -5], "600 K": [524, 328, 146, 16], "900 K": [591, 393, 201, 39]}, "seebeck_coefficient_by_axis_microvolt_per_K": {"a": {"300 K": [487, 294, 138, 31], "600 K": [604, 407, 220, 62], "900 K": [659, 461, 267, 87]}, "c": {"300 K": [534, 342, 176, 46], "600 K": [644, 446, 254, 84], "900 K": [693, 494, 298, 114]}}, "conductivity_over_relaxation_time_1e18_per_ohm_m_s": {"300 K": [0.03, 0.29, 2.5, 15], "600 K": [0.022, 0.22, 2.0, 13], "900 K": [0.016, 0.16, 1.6, 11]}, "conductivity_over_relaxation_time_by_axis_1e18_per_ohm_m_s": {"a": {"300 K": [0.036, 0.35, 2.9, 16], "600 K": [0.025, 0.25, 2.3, 14], "900 K": [0.018, 0.18, 1.7, 11]}, "c": {"300 K": [0.016, 0.16, 1.7, 14], "600 K": [0.016, 0.16, 1.6, 12], "900 K": [0.013, 0.13, 1.3, 11]}}, "fermi_level_below_the_valence_band_top_eV": {"300 K": [-0.08, -0.02, 0.06, 0.22], "600 K": [-0.24, -0.12, 0.01, 0.2], "900 K": [-0.42, -0.24, -0.06, 0.17]}, "conductivity_mass_in_electron_masses": {"300 K": [0.95, 0.97, 1.1, 1.8], "600 K": [1.3, 1.3, 1.4, 2.1], "900 K": [1.7, 1.7, 1.8, 2.6]}, "seebeck_mass_in_electron_masses": {"300 K": [1.0, 1.0, 1.3, 1.2], "600 K": [1.3, 1.3, 1.3, 1.2], "900 K": [1.3, 1.3, 1.3, 1.1]}, "highest_power_factor_over_relaxation_time_1e10_W_per_m_K2_s": {"300 K": 5.7, "600 K": 12, "900 K": 15}, "doping_at_that_power_factor_per_cm3": {"300 K": 2e+20, "600 K": 2e+20, "900 K": 3e+20}, "seebeck_coefficient_at_that_power_factor_microvolt_per_K": {"300 K": 113, "600 K": 164, "900 K": 180}, "gap_of_these_bands_eV": 2.15}, "ground_state": {"method": "r²SCAN+rVV10", "program": "dft", "energy_above_hull_meV_per_atom": 0, "magnetic_order": "none"}, "notes_on_the_results": {"notes": ["The bands are r²SCAN's, corrected by a fit to HSE06's own levels at 46 k-points. Near the edges the fit misses a point that is left out of it by about 10 meV, on average.", "The bands have a gap of 2.15 eV. HSE06 places f bands only roughly, so these results would be unreliable if the narrow f bands of La lay near a band edge, which this calculation doesn't tell.", "Within 0.3 eV of their top, the valence bands have maxima at a point near k = (0, 0, 0.08) (2 valleys, in one spin–orbit branch) and at Γ (one valley, 0.08 eV lower). Here k is in the reciprocal axes of the conventional cell. Valleys with a barrier of under 15 meV between them count as one. Where the coupling parts the spins, a valley that is named for a point may lie beside it. Where two bands cross, the interpolation can make the crossing look like a valley.", "The sums count the calculated bands' states within 1.2 eV of the band edges, with BoltzTraP2's limit on the Fermi function's argument (fd._FD_XMAX) set to 60. For the second set, our script finds the mean squared velocity at each energy in bins of 0.005 meV, on up to eight randomly shifted k-meshes.", "BoltzTraP2 interpolated the bands from 190 k-points that symmetry leaves distinct, and misses further points near the edges by about 2 meV. The crystal's lattice planes lie up to 9.3 Å apart, so each k-point near a band edge was put on a line of 16 across the zone, at right angles to those planes. As a check, the sums were repeated with lines of half as many, with other random shifts. That changes the given tables of Seebeck coefficients and conductivities by 2% or less, with a coefficient's size taken as at least 86 μV/K and at most 500."]}, "run_times": {"this_property": ["r²SCAN single point (24 atoms, 36 k-points): 43 s on 4 vCPUs (AMD EPYC).", "r²SCAN single point (24 atoms, 96 k-points): 17 s on 16 vCPUs (AMD EPYC).", "r²SCAN single point with band energies, 2 runs (24 atoms, 36 k-points): 35 s (bands at 37 k-points) and 36 s (bands at 27 k-points) on 16 vCPUs (AMD EPYC).", "r²SCAN+SOC single point with band energies, 5 runs (24 atoms, 36 k-points): from 31 s (bands at 3 k-points) to 5.0 min (bands at 38 k-points) on 16 vCPUs, summing to 10 min.", "Gaussian-process model of a hybrid's correction to the bands, 4 runs: 1 to 3 s each on 4 vCPUs, summing to 8 s.", "HSE06+SOC single point with band energies, 7 runs (24 atoms, 12 k-points, bands at 6 k-points, light settings): 32 to 92 min each on 8 vCPUs (Intel Xeon), summing to 7.5 h.", "r²SCAN+SOC single point with band energies, 4 runs (24 atoms, 36 k-points, bands at 34 k-points): 2.5 to 7.0 min each on 16 vCPUs (Intel Xeon), summing to 17 min.", "BoltzTraP2, band interpolation and Boltzmann transport, 2 runs (24 atoms, 30 bands): 17 s (190 irreducible k-points) and 23 s (86 irreducible k-points) on 4 vCPUs (AMD EPYC).", "BoltzTraP2, band interpolation and search for valleys (24 atoms, 30 bands, 60 irreducible k-points): 3 s on 4 vCPUs (AMD EPYC).", "Together these used 67 vCPU-hours."]}}